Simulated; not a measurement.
{"formula": "MgAl10O16", "space_group": "R3m", "property": "infrared spectrum", "method": {"name": "r²SCAN, from the harmonic vibrations at Γ and the Born charges", "program": "dft", "known_error": "In our tests of r²SCAN on 200 measured infrared and Raman lines of 41 crystals, half of the frequencies were within 1.6% and nine in ten within 7%, soft ones worst, but no intensity was compared with a measurement."}, "notes": ["By symmetry, the optical modes are 20A1 + 26E, seen in both Raman and infrared spectra; and 6A2, seen in neither.", "Only a few kinds of bond are examined in naming a mode's motion, so it may also stretch others.", "The lines are at their harmonic, transverse frequencies. Stability away from Γ wasn't calculated. Intensities are areas, averaged over directions and for a mole of the formula as it's written. A relative one has the largest as 100, and is null where symmetry forbids the line. Brackets give the direction of the field that is absorbed. Only the main shares of the kinetic energy are given.", "The remaining notes are on the crystal's structure and ground state.", "The gap in r²SCAN is typically 20 to 30% too narrow, by our tests."], "structure": {"cell": {"a": 5.659, "c": 27.115}, "sites": [["Mg", "3a", 0, 0, 0.0002], ["Al", "3a", 0, 0, 0.1186], ["Al", "3a", 0, 0, 0.3121], ["Al", "3a", 0, 0, 0.5], ["Al", "3a", 0, 0, 0.6207], ["Al", "9b", 0.1613, 0.8387, 0.8894], ["Al", "9b", 0.168, 0.832, 0.3964], ["O", "3a", 0, 0, 0.1873], ["O", "3a", 0, 0, 0.4343], ["O", "3a", 0, 0, 0.6873], ["O", "3a", 0, 0, 0.9275], ["O", "9b", 0.1542, 0.8458, 0.2675], ["O", "9b", 0.1654, 0.8346, 0.7625], ["O", "9b", 0.1659, 0.8341, 0.5236], ["O", "9b", 0.1871, 0.8129, 0.0214]], "relaxed_in": "r²SCAN", "starting_structure": "a calculated one from the Materials Project"}, "values": {"infrared_active_lines": 46, "strongest_line_cm-1": 489, "its_intensity_km_per_mol": 3617, "total_intensity_km_per_mol": 20413, "highest_polar_longitudinal_frequency_cm-1": 927, "lines": [{"frequency_cm-1": 143, "symmetry": "E (⊥ c)", "relative_intensity": 0, "raman_active": true, "kinetic_energy": "Al 52%, O 45%"}, {"frequency_cm-1": 225, "symmetry": "E (⊥ c)", "relative_intensity": 0, "raman_active": true, "kinetic_energy": "Al 58%, O 35%"}, {"frequency_cm-1": 233, "symmetry": "A2", "relative_intensity": null, "raman_active": false, "kinetic_energy": "Al 66%, O 34%"}, {"frequency_cm-1": 254, "symmetry": "A1 (∥ c)", "relative_intensity": 2, "raman_active": true, "kinetic_energy": "O 37%, Al 35%, Mg 27%"}, {"frequency_cm-1": 259, "symmetry": "E (⊥ c)", "relative_intensity": 0, "raman_active": true, "kinetic_energy": "Al 64%, O 36%"}, {"frequency_cm-1": 274, "symmetry": "A2", "relative_intensity": null, "raman_active": false, "kinetic_energy": "Al 72%, O 28%"}, {"frequency_cm-1": 279, "symmetry": "E (⊥ c)", "relative_intensity": 6, "raman_active": true, "kinetic_energy": "Al 46%, O 43%"}, {"frequency_cm-1": 304, "symmetry": "E (⊥ c)", "relative_intensity": 6, "raman_active": true, "kinetic_energy": "Al 51%, O 49%"}, {"frequency_cm-1": 308, "symmetry": "A1 (∥ c)", "relative_intensity": 16, "raman_active": true, "kinetic_energy": "O 40%, Mg 31%, Al 30%"}, {"frequency_cm-1": 317, "symmetry": "E (⊥ c)", "relative_intensity": 2, "raman_active": true, "kinetic_energy": "Al 37%, Mg 32%, O 30%"}, {"frequency_cm-1": 326, "symmetry": "E (⊥ c)", "relative_intensity": 0, "raman_active": true, "kinetic_energy": "Al 57%, O 43%"}, {"frequency_cm-1": 341, "symmetry": "A2", "relative_intensity": null, "raman_active": false, "kinetic_energy": "O 93%"}, {"frequency_cm-1": 341, "symmetry": "E (⊥ c)", "relative_intensity": 0, "raman_active": true, "kinetic_energy": "Al 54%, O 46%"}, {"frequency_cm-1": 342, "symmetry": "A1 (∥ c)", "relative_intensity": 0, "raman_active": true, "kinetic_energy": "Al 57%, O 35%"}, {"frequency_cm-1": 363, "symmetry": "A1 (∥ c)", "relative_intensity": 2, "raman_active": true, "kinetic_energy": "Al 63%, O 36%"}, {"frequency_cm-1": 366, "symmetry": "E (⊥ c)", "relative_intensity": 0, "raman_active": true, "kinetic_energy": "O 62%, Al 37%"}, {"frequency_cm-1": 391, "symmetry": "A2", "relative_intensity": null, "raman_active": false, "kinetic_energy": "O 99%"}, {"frequency_cm-1": 394, "symmetry": "E (⊥ c)", "relative_intensity": 10, "raman_active": true, "kinetic_energy": "O 89%"}, {"frequency_cm-1": 406, "symmetry": "A1 (∥ c)", "relative_intensity": 11, "raman_active": true, "kinetic_energy": "Al 51%, O 37%"}, {"frequency_cm-1": 423, "symmetry": "E (⊥ c)", "relative_intensity": 12, "raman_active": true, "kinetic_energy": "O 69%, Al 30%"}, {"frequency_cm-1": 436, "symmetry": "A1 (∥ c)", "relative_intensity": 28, "raman_active": true, "kinetic_energy": "O 54%, Al 43%"}, {"frequency_cm-1": 453, "symmetry": "E (⊥ c)", "relative_intensity": 2, "raman_active": true, "kinetic_energy": "O 53%, Al 43%"}, {"frequency_cm-1": 463, "symmetry": "E (⊥ c)", "relative_intensity": 46, "raman_active": true, "kinetic_energy": "O 60%, Al 36%", "motion": "stretches Al–O"}, {"frequency_cm-1": 476, "symmetry": "E (⊥ c)", "relative_intensity": 14, "raman_active": true, "kinetic_energy": "O 86%"}, {"frequency_cm-1": 489, "symmetry": "E (⊥ c)", "relative_intensity": 100, "raman_active": true, "kinetic_energy": "O 61%, Al 37%", "motion": "stretches Al–O"}, {"frequency_cm-1": 521, "symmetry": "A1 (∥ c)", "relative_intensity": 0, "raman_active": true, "kinetic_energy": "O 74%, Al 26%"}, {"frequency_cm-1": 531, "symmetry": "A1 (∥ c)", "relative_intensity": 41, "raman_active": true, "kinetic_energy": "O 60%, Al 40%", "motion": "stretches Al–O"}, {"frequency_cm-1": 534, "symmetry": "E (⊥ c)", "relative_intensity": 37, "raman_active": true, "kinetic_energy": "O 69%, Al 27%", "motion": "stretches Al–O"}, {"frequency_cm-1": 552, "symmetry": "A2", "relative_intensity": null, "raman_active": false, "kinetic_energy": "O 72%, Al 28%", "motion": "stretches Al–O"}, {"frequency_cm-1": 553, "symmetry": "E (⊥ c)", "relative_intensity": 6, "raman_active": true, "kinetic_energy": "O 52%, Al 48%", "motion": "stretches Al–O"}, {"frequency_cm-1": 564, "symmetry": "A2", "relative_intensity": null, "raman_active": false, "kinetic_energy": "O 74%, Al 26%", "motion": "stretches Al–O"}, {"frequency_cm-1": 574, "symmetry": "E (⊥ c)", "relative_intensity": 2, "raman_active": true, "kinetic_energy": "O 75%, Al 19%"}, {"frequency_cm-1": 587, "symmetry": "A1 (∥ c)", "relative_intensity": 0, "raman_active": true, "kinetic_energy": "Al 72%, O 26%", "motion": "stretches Al–O"}, {"frequency_cm-1": 591, "symmetry": "E (⊥ c)", "relative_intensity": 2, "raman_active": true, "kinetic_energy": "Al 47%, O 47%", "motion": "stretches Al–O"}, {"frequency_cm-1": 603, "symmetry": "A1 (∥ c)", "relative_intensity": 13, "raman_active": true, "kinetic_energy": "O 50%, Al 44%"}, {"frequency_cm-1": 618, "symmetry": "E (⊥ c)", "relative_intensity": 25, "raman_active": true, "kinetic_energy": "O 82%, Al 17%", "motion": "stretches Al–O"}, {"frequency_cm-1": 621, "symmetry": "A1 (∥ c)", "relative_intensity": 6, "raman_active": true, "kinetic_energy": "Al 51%, O 49%", "motion": "stretches Al–O"}, {"frequency_cm-1": 624, "symmetry": "E (⊥ c)", "relative_intensity": 18, "raman_active": true, "kinetic_energy": "Al 54%, O 46%", "motion": "stretches Al–O"}, {"frequency_cm-1": 649, "symmetry": "E (⊥ c)", "relative_intensity": 27, "raman_active": true, "kinetic_energy": "O 76%, Al 20%"}, {"frequency_cm-1": 655, "symmetry": "A1 (∥ c)", "relative_intensity": 20, "raman_active": true, "kinetic_energy": "Al 52%, O 48%", "motion": "stretches Al–O"}, {"frequency_cm-1": 666, "symmetry": "A1 (∥ c)", "relative_intensity": 5, "raman_active": true, "kinetic_energy": "Al 72%, O 28%", "motion": "stretches Al–O"}, {"frequency_cm-1": 671, "symmetry": "E (⊥ c)", "relative_intensity": 0, "raman_active": true, "kinetic_energy": "O 75%, Al 23%"}, {"frequency_cm-1": 678, "symmetry": "A1 (∥ c)", "relative_intensity": 27, "raman_active": true, "kinetic_energy": "O 81%, Al 16%", "motion": "stretches Al–O"}, {"frequency_cm-1": 704, "symmetry": "E (⊥ c)", "relative_intensity": 16, "raman_active": true, "kinetic_energy": "O 74%, Al 22%", "motion": "stretches Al–O"}, {"frequency_cm-1": 743, "symmetry": "A1 (∥ c)", "relative_intensity": 0, "raman_active": true, "kinetic_energy": "O 90%", "motion": "stretches Al–O"}, {"frequency_cm-1": 771, "symmetry": "E (⊥ c)", "relative_intensity": 27, "raman_active": true, "kinetic_energy": "O 73%, Al 27%", "motion": "stretches Al–O"}, {"frequency_cm-1": 772, "symmetry": "A1 (∥ c)", "relative_intensity": 0, "raman_active": true, "kinetic_energy": "O 85%", "motion": "stretches Al–O"}, {"frequency_cm-1": 780, "symmetry": "A1 (∥ c)", "relative_intensity": 3, "raman_active": true, "kinetic_energy": "O 79%, Al 21%", "motion": "stretches Al–O"}, {"frequency_cm-1": 813, "symmetry": "E (⊥ c)", "relative_intensity": 24, "raman_active": true, "kinetic_energy": "O 76%, Al 24%", "motion": "stretches Al–O"}, {"frequency_cm-1": 818, "symmetry": "A1 (∥ c)", "relative_intensity": 0, "raman_active": true, "kinetic_energy": "O 90%"}, {"frequency_cm-1": 873, "symmetry": "A1 (∥ c)", "relative_intensity": 2, "raman_active": true, "kinetic_energy": "O 75%, Al 24%", "motion": "stretches Al–O"}, {"frequency_cm-1": 894, "symmetry": "A1 (∥ c)", "relative_intensity": 3, "raman_active": true, "kinetic_energy": "O 79%, Al 20%", "motion": "stretches Al–O"}]}, "ground_state": {"method": "r²SCAN", "program": "dft", "energy_above_hull_meV_per_atom": 30, "magnetic_order": "none"}, "notes_on_the_results": {"notes": ["The Born charges, as means over directions and each element's atoms, are 2.04 for Mg, 2.87 for Al and −1.92 for O. A line's dipole needn't follow from the mean Born charges, since their principal values run from −2.28 to −1.41 for O."]}, "run_times": {"this_property": ["r²SCAN DFPT Γ-point phonons, permittivity and Born charges with their ground state (27 atoms, 32 k-points, further k-points of its own for the field's response): 24 s on 16 vCPUs (AMD EPYC)."]}}